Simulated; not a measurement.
{"formula": "Th6Mg23", "space_group": "Fm-3m", "property": "surface energy and work function", "of": {"face": "(1 1 0)", "terminations": ["2 Th, with Th2Mg11 at 1.88 Å beneath it as cut", "2 Mg, with 2 Mg at 0.82 Å beneath it as cut"]}, "method": {"name": "r²SCAN on a slab", "program": "dft", "known_error": "In our r²SCAN tests, work functions were 0.2 eV too low on average and up to 0.7 (37 faces of 16 crystals), and five elements' mean surface energies within 21% of measurement; compounds' are untested."}, "notes": ["The surface stress is rough: in our test on one face of a metal, it went from 0.8 to 1.9 N/m with the mesh and the thickness.", "The cut isn't flat, but goes round some atoms.", "The cut breaks 22.2 Mg–Mg (2.92 to 3.43 Å) and 22.2 Th–Mg (3.46 to 3.69 Å) bonds per nm², for the two new faces together.", "The slab's two sides differ, so its energy and stress are their means, and any pair of numbers is in the order of the terminations.", "The slab is bare and stoichiometric. A learned potential (PET-OMat) chose its cut and starting positions, from which r²SCAN relaxed it, with its middle held. A reconstruction may have been missed, and no other thickness was tried.", "The values leave out spin–orbit coupling."], "values": {"mean_surface_energy_J_per_m2": 0.98, "work_function_eV": [3.59, 3.62], "mean_tensile_surface_stress_averaged_over_directions_N_per_m": 0.3, "outer_atoms_move_out_from_slab_middle_A": [{"Th": -0.64}, {"Mg": 0.06}]}, "structure": {"cell": {"a": 14.291}, "sites": [["Th", "24e", 0.3142, 0, 0], ["Mg", "4a", 0, 0, 0], ["Mg", "24d", 0, 0.25, 0.25], ["Mg", "32f", 0.1199, 0.1199, 0.1199], ["Mg", "32f", 0.3292, 0.3292, 0.3292]], "relaxed_in": "r²SCAN", "starting_structure": "a calculated one from the Materials Project", "slab": {"atoms": 87, "thickness_A": 15.2, "surface_cell": {"a": 10.11, "b": 14.29, "gamma": 90.0}}}, "ground_state": {"method": "r²SCAN", "program": "dft", "energy_above_hull_meV_per_atom": 0, "magnetic_order": "none"}, "notes_on_the_results": {"notes": ["Relaxing forms new Th–Th bonds of 2.88 Å.", "Another cut of this face gives 0.97 J/m², as the mean of its two sides.", "Another cut of this face gives 1.05 J/m²."]}, "run_times": {"this_property": ["The learned potential PET-OMat, first guess at the structure, which DFT may not use (29 atoms): 11 s on 4 vCPUs (AMD EPYC).", "The learned potential PET-OMat, screening and relaxations of candidate slabs, 4 runs: from 1.8 min (at most 112 atoms, 1 face) to 6.0 min (at most 192 atoms, 3 faces) on 16 vCPUs (AMD EPYC), summing to 12 min.", "r²SCAN relaxation in a fixed cell, 7 runs (cell with vacuum): from 46 s (58 atoms, 16 k-points, 6 steps) to 5.8 min (87 atoms, 12 k-points, 6 steps) on 16 vCPUs, summing to 22 min.", "r²SCAN single point, 10 runs: from 41 s to 2.2 min (both of those: 58 atoms, 36 k-points, cell with vacuum) on 16 vCPUs, summing to 13 min.", "Together these used 13 vCPU-hours.", "These runs were for 7 cuts of its faces together."]}}